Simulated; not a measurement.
{"formula": "NaAm(CO3)2", "space_group": "Pmc2_1", "property": "refractive index and optical absorption", "method": {"name": "r²SCAN by independent particles, moved to HSE06's gap, without excitons, local fields, phonons or spin–orbit coupling", "program": "dft", "known_error": "We have no test on magnets, and in our tests on 54 other crystals with direct gaps over 1.2 eV, it missed the refractive index measured below the gap by 3% on average."}, "notes": ["Spin–orbit coupling, which is left out, splits a partly filled f shell, and may change the gap and this spectrum markedly.", "The onsets share the error of HSE06's gap. We have no test on such magnets, and in our tests on four magnetic dioxides of actinides HSE06 missed the measured gap by 0.3 eV on average.", "The remaining notes are on the crystal's structure and ground state.", "Nearly all the compounds of Am from which the hull is built are copies of like elements' compounds, so a missing competing phase is likelier than usual.", "A partly filled 5f shell has several states in r²SCAN, and a calculation can end in one that is up to 0.1 eV per atom above the lowest, with another gap and another ranking of the magnetic orders. In our tests against measurement, r²SCAN bound trivalent americium too weakly, by about 0.8 eV for each Am atom, and tetravalent by 0.4. So it can make americium divalent where it really isn't.", "The ground state's moments on americium are the spins alone, without the orbital moments that spin–orbit coupling brings. In trivalent americium, the usual kind, the orbital moment cancels the spin, so americium may really have no moment.", "r²SCAN puts the filled 5f levels of americium too high and the empty ones too low, so the real gap may be much wider than r²SCAN's, as it was by 1.5 to 2 eV in our tests of three dioxides.", "With spin–orbit coupling a gap in r²SCAN is usually too narrow, so it needn't be nearer the real one than the gap without.", "r²SCAN can choose the wrong magnetic order, or give one to a crystal that really has none."], "caution": "The crystal's structure or ground state is in some doubt; see the notes after the results.", "values": {"refractive_index_at_long_wavelengths": 1.72, "electronic_permittivity": 2.96, "refractive_index_at_589_nm": 1.75, "refractive_index_at_589_nm_by_polarisation": {"along a": 1.81, "along b": 1.79, "along c": 1.64}, "birefringence_at_long_wavelengths": 0.148, "birefringence_at_589_nm": 0.166, "abbe_number": 30, "onset_of_direct_absorption_at_1_per_μm_eV": 3.39, "onset_above_band_gap_eV": 0.18, "onset_of_direct_absorption_at_10_per_μm_eV": 3.41, "direct_absorption_at_589_nm_per_μm": 0, "efficiency_of_an_ideal_solar_cell_0.5_μm_thick_by_direct_absorption_percent": 1.5}, "structure": {"cell": {"a": 5.119, "b": 6.366, "c": 7.08}, "sites": [["Na", "2a", 0, 0.0275, 0], ["Am", "2b", 0.5, 0.3625, 0.3068], ["C", "2a", 0, 0.4711, 0.9694], ["C", "2b", 0.5, 0.081, 0.7172], ["O", "2a", 0, 0.3483, 0.3892], ["O", "2b", 0.5, 0.2649, 0.6435], ["O", "4c", 0.2204, 0.3814, 0.0031], ["O", "4c", 0.2875, 0.0181, 0.253]], "relaxed_in": "r²SCAN", "starting_structure": "a guess, made by putting other elements into another crystal's structure, with its cell estimated from like compounds, by learned potentials and a fit to DFT's volumes"}, "ground_state": {"method": "r²SCAN", "program": "dft", "energy_above_hull_meV_per_atom": 0, "magnetic_order": "antiferromagnetic"}, "notes_on_the_results": {"notes": ["Every transition is moved up by 2.70 eV, which makes the least direct gap 3.39 eV, as in HSE06. The band gap in HSE06 is 3.20 eV, and without phonons nothing is absorbed between the two.", "The transition across r²SCAN's least direct gap is forbidden or nearly so: its Kane energy 2|p|²/m is under 0.01 eV. No transition at that point up to 3.0 eV higher has a mean Kane energy of 1 eV. But absorption is strong just above that gap, so the transition across the least direct gap doesn't describe the edge.", "Up to 10 eV, the mean ε₂, smoothed by 0.1 eV, has peaks of 0.91 at 3.5 eV, 1.2 at 5.3 eV, 0.97 at 5.7 eV and 1.1 at 7.7 eV.", "The shift exceeds the gap that it corrects, so the strength of the absorption near the edge is uncertain. Where that absorption is strong, the index is uncertain too, even at long wavelengths. In a magnet one shift for all transitions is crude, and those within an ion's own shell, which colour many such crystals, are missing. Local fields, which are strong in a molecule or a molecular ion, would lower the index most along its bonds, and can halve the birefringence, though they hardly changed a carbonate's. With Am, spin–orbit coupling could lower the edge by anything from almost nothing to about 1.2 eV, and no value from this spectrum is corrected for that. If p, d or f levels of Am form a band edge, spin–orbit coupling mixes them, which can brighten a weak or forbidden transition, though not one that parity forbids. r²SCAN misplaces the f levels of Am, so the transitions from or to them are unreliable.", "The remaining notes are on the crystal's structure and ground state.", "The ground state's band edges weren't searched for again with spin–orbit coupling, so its gap with that may be too wide."]}, "run_times": {"this_property": ["HSE06 single point with band energies, 2 runs (40 atoms, 16 k-points, bands at 5 k-points, spin-polarised): 18 to 22 min each on 16 vCPUs (Intel Xeon).", "PBEsol+U single point, 2 runs (40 atoms, 6 k-points, spin-polarised): 39 s to 2.3 min each on 4 vCPUs (Intel Xeon).", "PBEsol+U single point (40 atoms, 6 k-points, spin-polarised): 63 s on 16 vCPUs (Intel Xeon).", "PBEsol+U search for the lowest filling of the orbitals (40 atoms, 6 k-points, spin-polarised, light settings): 7.8 min on 4 vCPUs (Intel Xeon).", "r²SCAN single point with independent-particle optics, 2 runs (40 atoms, 80 k-points, spin-polarised): 4.8 min (1 k-point for the optics, 98 empty bands) and 37 min (154 empty bands, k·p interpolation between the k-points) on 16 vCPUs (Intel Xeon).", "Together these used 23 vCPU-hours."]}}